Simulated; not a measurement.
{"series": "on hydroxylated α-Al₂O₃(0001), with 15.3 bridging OH per nm²: ZnEt₂ loses one Et after another, the first as it arrives from the gas", "what_changes": "the number of ligands already lost", "about": "These values are gathered from the members' own records, and the series may have further members that aren't given here. A pair of members is compared in the methods that have both. The methods disagree on it if two put it in opposite orders, each by more than any stated margin, and it's otherwise too close to tell if one is within that margin. Signs are counted likewise. A percentage is null where the mean size is within the margin. Agreement between methods doesn't show that they're right.", "quantities": [{"quantity": "the barrier from the lowest earlier minimum on the surface to the saddle, in eV", "methods_and_checks": ["Plane-wave PAW DFT on slabs in the DFT code, with no zero-point terms. A learned potential proposed the structures, r²SCAN+rVV10 converged them, and any other method is a single point on those. This sort of step missed our check against measurements. Against 4 measured apparent activation energies, of silanes with silica's OH and of water with Al–CH₃, with zero-point terms added, r²SCAN+rVV10 was off by 0.27 eV on average (31% of their mean size), and too low in 2. On the same structures the error was 0.26 eV (30%) in HSE06-D3(BJ), 0.28 eV (33%) in rev-vdW-DF2, 0.48 eV (56%) in RPBE. Of 5 differences over 0.3 eV between those cases, r²SCAN+rVV10 had the right sign in 3, and was off by 0.45 eV (55%) on average. One reference was measured in supercritical CO₂, and one is our slope through two measured rates. No barrier of a metal precursor, or on a nitride, was checked. As a rough test of energies, one molecule's ligand exchanges in r²SCAN+rVV10 released this share of a whole cycle's measured heat, which includes the film's condensation: 72% for Al₂O₃. RPBE has no dispersion term, so can put a state that dispersion binds, as it does a large adsorbed molecule, far too high. The methods' agreement is therefore also counted without it."], "members": [{"member": "0", "r²SCAN+rVV10": 0.62, "HSE06-D3(BJ)": 0.68, "rev-vdW-DF2": 0.62, "RPBE": 0.69, "ωB97M-V": 0.76}, {"member": "1", "r²SCAN+rVV10": 1.36, "HSE06-D3(BJ)": 1.38, "rev-vdW-DF2": 1.49, "RPBE": 1.7, "ωB97M-V": 1.5}], "agreement": {"margin": 0.03, "all methods but RPBE": {"on_each_member's_sign": {"agree": 2, "disagree": 0}, "on_each_pair's_order": {"agree": 1, "disagree": 0}}, "all methods": {"on_each_member's_sign": {"agree": 2, "disagree": 0}, "on_each_pair's_order": {"agree": 1, "disagree": 0}}, "HSE06-D3(BJ) against r²SCAN+rVV10": {"on_each_member's_sign": {"agree": 2, "disagree": 0}, "on_each_pair's_order": {"agree": 1, "disagree": 0}, "mean_difference": 0.04, "mean_absolute_difference_as_percent_of_the_mean_size": 4.0, "mean_absolute_difference_in_changes_between_members_as_percent_of_their_mean_size": 5.4}, "rev-vdW-DF2 against r²SCAN+rVV10": {"on_each_member's_sign": {"agree": 2, "disagree": 0}, "on_each_pair's_order": {"agree": 1, "disagree": 0}, "mean_difference": 0.065, "mean_absolute_difference_as_percent_of_the_mean_size": 6.6, "mean_absolute_difference_in_changes_between_members_as_percent_of_their_mean_size": 17.6}, "ωB97M-V against r²SCAN+rVV10": {"on_each_member's_sign": {"agree": 2, "disagree": 0}, "on_each_pair's_order": {"agree": 1, "disagree": 0}, "mean_difference": 0.14, "mean_absolute_difference_as_percent_of_the_mean_size": 14.1, "mean_absolute_difference_in_changes_between_members_as_percent_of_their_mean_size": 0.0}, "RPBE against r²SCAN+rVV10": {"on_each_member's_sign": {"agree": 2, "disagree": 0}, "on_each_pair's_order": {"agree": 1, "disagree": 0}, "mean_difference": 0.205, "mean_absolute_difference_as_percent_of_the_mean_size": 20.7, "mean_absolute_difference_in_changes_between_members_as_percent_of_their_mean_size": 36.5}}}, {"quantity": "the largest rise on the whole way from the reactants to the products, any desorption included, in eV", "methods_and_checks": ["Plane-wave PAW DFT on slabs in the DFT code, with no zero-point terms. A learned potential proposed the structures, r²SCAN+rVV10 converged them, and any other method is a single point on those. This sort of step missed our check against measurements. Against 4 measured apparent activation energies, of silanes with silica's OH and of water with Al–CH₃, with zero-point terms added, r²SCAN+rVV10 was off by 0.27 eV on average (31% of their mean size), and too low in 2. On the same structures the error was 0.26 eV (30%) in HSE06-D3(BJ), 0.28 eV (33%) in rev-vdW-DF2, 0.48 eV (56%) in RPBE. Of 5 differences over 0.3 eV between those cases, r²SCAN+rVV10 had the right sign in 3, and was off by 0.45 eV (55%) on average. One reference was measured in supercritical CO₂, and one is our slope through two measured rates. No barrier of a metal precursor, or on a nitride, was checked. As a rough test of energies, one molecule's ligand exchanges in r²SCAN+rVV10 released this share of a whole cycle's measured heat, which includes the film's condensation: 72% for Al₂O₃. RPBE has no dispersion term, so can put a state that dispersion binds, as it does a large adsorbed molecule, far too high. The methods' agreement is therefore also counted without it."], "members": [{"member": "0", "r²SCAN+rVV10": 0.62, "HSE06-D3(BJ)": 0.68, "rev-vdW-DF2": 0.62, "RPBE": 1.17, "ωB97M-V": 0.76}, {"member": "1", "r²SCAN+rVV10": 1.36, "HSE06-D3(BJ)": 1.38, "rev-vdW-DF2": 1.49, "RPBE": 1.7, "ωB97M-V": 1.5}], "agreement": {"margin": 0.03, "all methods but RPBE": {"on_each_member's_sign": {"agree": 2, "disagree": 0}, "on_each_pair's_order": {"agree": 1, "disagree": 0}}, "all methods": {"on_each_member's_sign": {"agree": 2, "disagree": 0}, "on_each_pair's_order": {"agree": 1, "disagree": 0}}, "HSE06-D3(BJ) against r²SCAN+rVV10": {"on_each_member's_sign": {"agree": 2, "disagree": 0}, "on_each_pair's_order": {"agree": 1, "disagree": 0}, "mean_difference": 0.04, "mean_absolute_difference_as_percent_of_the_mean_size": 4.0, "mean_absolute_difference_in_changes_between_members_as_percent_of_their_mean_size": 5.4}, "rev-vdW-DF2 against r²SCAN+rVV10": {"on_each_member's_sign": {"agree": 2, "disagree": 0}, "on_each_pair's_order": {"agree": 1, "disagree": 0}, "mean_difference": 0.065, "mean_absolute_difference_as_percent_of_the_mean_size": 6.6, "mean_absolute_difference_in_changes_between_members_as_percent_of_their_mean_size": 17.6}, "ωB97M-V against r²SCAN+rVV10": {"on_each_member's_sign": {"agree": 2, "disagree": 0}, "on_each_pair's_order": {"agree": 1, "disagree": 0}, "mean_difference": 0.14, "mean_absolute_difference_as_percent_of_the_mean_size": 14.1, "mean_absolute_difference_in_changes_between_members_as_percent_of_their_mean_size": 0.0}, "RPBE against r²SCAN+rVV10": {"on_each_member's_sign": {"agree": 2, "disagree": 0}, "on_each_pair's_order": {"agree": 1, "disagree": 0}, "mean_difference": 0.445, "mean_absolute_difference_as_percent_of_the_mean_size": 44.9, "mean_absolute_difference_in_changes_between_members_as_percent_of_their_mean_size": 28.4}}}, {"quantity": "the reaction energy, in eV", "methods_and_checks": ["Plane-wave PAW DFT on slabs in the DFT code, with no zero-point terms. A learned potential proposed the structures, r²SCAN+rVV10 converged them, and any other method is a single point on those. This sort of step missed our check against measurements. Against 4 measured apparent activation energies, of silanes with silica's OH and of water with Al–CH₃, with zero-point terms added, r²SCAN+rVV10 was off by 0.27 eV on average (31% of their mean size), and too low in 2. On the same structures the error was 0.26 eV (30%) in HSE06-D3(BJ), 0.28 eV (33%) in rev-vdW-DF2, 0.48 eV (56%) in RPBE. Of 5 differences over 0.3 eV between those cases, r²SCAN+rVV10 had the right sign in 3, and was off by 0.45 eV (55%) on average. One reference was measured in supercritical CO₂, and one is our slope through two measured rates. No barrier of a metal precursor, or on a nitride, was checked. As a rough test of energies, one molecule's ligand exchanges in r²SCAN+rVV10 released this share of a whole cycle's measured heat, which includes the film's condensation: 72% for Al₂O₃. RPBE has no dispersion term, so can put a state that dispersion binds, as it does a large adsorbed molecule, far too high. The methods' agreement is therefore also counted without it."], "members": [{"member": "0", "r²SCAN+rVV10": -1.65, "HSE06-D3(BJ)": -1.68, "rev-vdW-DF2": -1.42, "RPBE": -0.92, "ωB97M-V": -1.61}, {"member": "1", "r²SCAN+rVV10": 0.38, "HSE06-D3(BJ)": 0.39, "rev-vdW-DF2": 0.47, "RPBE": 0.23, "ωB97M-V": 0.4}], "agreement": {"margin": 0.03, "all methods but RPBE": {"on_each_member's_sign": {"agree": 2, "disagree": 0}, "on_each_pair's_order": {"agree": 1, "disagree": 0}}, "all methods": {"on_each_member's_sign": {"agree": 2, "disagree": 0}, "on_each_pair's_order": {"agree": 1, "disagree": 0}}, "HSE06-D3(BJ) against r²SCAN+rVV10": {"on_each_member's_sign": {"agree": 2, "disagree": 0}, "on_each_pair's_order": {"agree": 1, "disagree": 0}, "mean_difference": -0.01, "mean_absolute_difference_as_percent_of_the_mean_size": 2.0, "mean_absolute_difference_in_changes_between_members_as_percent_of_their_mean_size": 2.0}, "rev-vdW-DF2 against r²SCAN+rVV10": {"on_each_member's_sign": {"agree": 2, "disagree": 0}, "on_each_pair's_order": {"agree": 1, "disagree": 0}, "mean_difference": 0.16, "mean_absolute_difference_as_percent_of_the_mean_size": 15.8, "mean_absolute_difference_in_changes_between_members_as_percent_of_their_mean_size": 6.9}, "ωB97M-V against r²SCAN+rVV10": {"on_each_member's_sign": {"agree": 2, "disagree": 0}, "on_each_pair's_order": {"agree": 1, "disagree": 0}, "mean_difference": 0.03, "mean_absolute_difference_as_percent_of_the_mean_size": 3.0, "mean_absolute_difference_in_changes_between_members_as_percent_of_their_mean_size": 1.0}, "RPBE against r²SCAN+rVV10": {"on_each_member's_sign": {"agree": 2, "disagree": 0}, "on_each_pair's_order": {"agree": 1, "disagree": 0}, "mean_difference": 0.29, "mean_absolute_difference_as_percent_of_the_mean_size": 43.3, "mean_absolute_difference_in_changes_between_members_as_percent_of_their_mean_size": 43.3}}}]}